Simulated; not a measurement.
{"formula": "BaSnSeS", "space_group": "P6_3mc", "property": "electronic permittivity and Born charges", "method": {"name": "HSE06 perturbation theory, with the ions held, on the structure from r²SCAN+rVV10", "program": "dft", "known_error": "In our tests of HSE06 on 19 crystals without moments, the electronic permittivity was typically 2% from the measured one, and at worst 35% too low."}, "notes": ["The indices and the reflectance, at normal incidence, hold well below the gap and above the vibrations, and the polarisability is by Clausius and Mossotti's relation. A single permittivity is a mean over directions, and the single index and the reflectance follow from the mean electronic permittivity. The principal indices are listed lowest first, and the birefringence is their spread.", "Tensors have x along a and y in the plane of a and b, and a Born tensor is that of the atom at its site's listed position, with a row for each direction of the field.", "The structure's stability wasn't tested in HSE06.", "The values leave out spin–orbit coupling."], "caution": "Some of these results are doubtful; see the notes after them.", "values": {"electronic_permittivity": 8.02, "refractive_index": 2.83, "principal_refractive_indices": [2.608, 2.937, 2.937], "birefringence": 0.328, "reflectance_below_the_gap": 0.228, "electronic_polarisability_Å3_per_formula_unit": 22.1, "electronic_permittivity_tensor": [[8.62, 0, 0], [0, 8.62, 0], [0, 0, 6.8]], "born_charges_e": [{"site": "Ba", "mean": 2.88, "tensor": [[2.86, 0, 0], [0, 2.86, 0], [0, 0, 2.91]]}, {"site": "Sn", "mean": 2.62, "tensor": [[2.58, 0, 0], [0, 2.58, 0], [0, 0, 2.71]]}, {"site": "Se", "mean": -3.0, "tensor": [[-3.68, 0, 0], [0, -3.68, 0], [0, 0, -1.65]]}, {"site": "S", "mean": -2.5, "tensor": [[-1.76, 0, 0], [0, -1.76, 0], [0, 0, -3.97]]}]}, "structure": {"cell": {"a": 5.077, "c": 11.851}, "sites": [["Ba", "2b", "1/3", "2/3", 0], ["Sn", "2a", 0, 0, 0.2239], ["Se", "2b", "1/3", "2/3", 0.6984], ["S", "2a", 0, 0, 0.4322]], "relaxed_in": "r²SCAN+rVV10", "starting_structure": "a calculated one from the Alexandria database"}, "ground_state": {"method": "r²SCAN+rVV10", "program": "dft", "energy_above_hull_meV_per_atom": 147, "magnetic_order": "none"}, "notes_on_the_results": {"notes": ["Where the gap without exact exchange is narrow or closed, as it is here, HSE06's electronic permittivity can be far off.", "The remaining notes are on the crystal's structure and ground state.", "In a separate calculation of its elastic constants at 0 K, a strain lowered the structure's energy, so it came out mechanically unstable. These values are for it undistorted.", "At its size, the gap in r²SCAN+rVV10 is typically 20 to 40% too narrow, by our tests, and can be under half the real one."]}, "run_times": {"this_property": ["HSE06 single point (8 atoms, 50 k-points): 31 s on 16 vCPUs (Intel Xeon).", "HSE06 DFPT permittivity and Born charges with their ground state (8 atoms, 50 k-points, 1,176-point k-mesh for the field's response in a reduced basis, 9-point k-mesh for the exact exchange in that response): 22 min on 32 vCPUs (Intel Xeon).", "Together these used 12 vCPU-hours."]}}